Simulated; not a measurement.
{"formula": "CrP4O11", "space_group": "P2_1/c", "property": "magnetic ground state among collinear orders", "method": {"name": "r²SCAN+U (U = 1 eV on Cr)", "program": "dft", "known_error": "On oxides and halides with a U in our tests, it told rightly whether a magnet has a net moment or is an antiferromagnet in 158 of 184, missed measured ordered moments by 0.3 μB on average, and gave an order to 10 of 11 that really have none. Its competing phases and elements may have used any of our builds. Put on one zero, their energies agreed within 0.13 meV per atom in nine of ten, but about one magnetic run in fifty ended in another state."}, "notes": ["The moments are spins alone, and a site's is that within a sphere whose radius is about 0.4 of its atom's shortest bond.", "In our tests on oxides, the gap in r²SCAN with a U missed measured ones by 0.5 eV on average, and was about as often too wide as too narrow."], "caution": "Some of these results are doubtful; see the notes after them.", "structure": {"cell": {"a": 8.542, "b": 12.398, "c": 11.512, "beta": 133.46}, "sites": [["Cr", "4e", 0.0125, 0.0279, 0.2432], ["P", "4e", -0.0023, 0.2178, 0.6067], ["P", "4e", 0.3392, 0.5051, 0.6504], ["P", "4e", 0.3335, 0.1472, 0.6045], ["P", "4e", 0.3639, 0.671, 0.2355], ["O", "4e", 0.0065, 0.1128, 0.6703], ["O", "4e", 0.0437, 0.18, 0.1896], ["O", "4e", 0.1532, 0.2144, 0.5721], ["O", "4e", 0.2177, 0.5405, 0.6909], ["O", "4e", 0.2342, 0.7342, 0.0741], ["O", "4e", 0.2367, 0.6141, 0.2569], ["O", "4e", 0.2467, 0.0156, 0.9869], ["O", "4e", 0.2629, 0.0738, 0.4767], ["O", "4e", 0.4597, 0.0904, 0.7692], ["O", "4e", 0.4764, 0.1018, 0.2579], ["O", "4e", 0.5108, 0.7372, 0.8666]], "relaxed_in": "r²SCAN+U (U = 1 eV on Cr)", "starting_structure": "a calculated one from the Materials Project"}, "values": {"magnetic_order": "antiferromagnetic", "kind_of_order_is_decided_in_this_method": false, "net_moment_μB_per_formula_unit": 0.0, "site_moments_μB": {"Cr": [3.17, -3.17]}, "list_of_orders": [{"order": "the ground state's order (spins opposed in all of the Cr–Cr pairs at 5.50 Å, all at 6.09 Å and none at 6.21 Å)", "energy_meV_per_magnetic_atom": -0.2}, {"order": "spins opposed in all of the Cr–Cr pairs at 5.50 Å, half at 6.09 Å and none at 6.21 Å", "energy_meV_per_magnetic_atom": -0.2}, {"order": "spins opposed in all of the Cr–Cr pairs at 5.50 Å, all at 6.09 Å and half at 6.21 Å", "energy_meV_per_magnetic_atom": -0.1}, {"order": "spins opposed in all of the Cr–Cr pairs at 5.50 Å, none at 6.09 Å and half at 6.21 Å", "energy_meV_per_magnetic_atom": -0.1}, {"order": "parallel spins", "energy_meV_per_magnetic_atom": 0}]}, "ground_state": {"method": "r²SCAN+U", "program": "dft", "energy_above_hull_meV_per_atom": 73}, "notes_on_the_results": {"notes": ["By their coarse meshes of k-points, the list's energies can be several meV off.", "The lowest orders that were compared lie within 1 meV per magnetic atom of each other, so in this method the crystal would order only below about 10 K, if at all, unless other pairs of spins couple more strongly.", "The magnetic order is undecided, since the lowest states are too close to rank with confidence. One of them has a net moment of 2.0 μB per formula unit, and the values are for another. Spins are opposed in all of the Cr–Cr pairs at 5.50 Å and in all at 6.09 Å. The spins form alternating (1 0 −1) layers, 4.3 Å apart.", "This is the lowest state found from 17 collinear starts. The list's distances and energies, per Cr, are from rougher runs with fewer k-points, on the structure relaxed from parallel spins. With the full k-points, and relaxed only where that promised a gain, this state lies 0.2 meV per Cr below parallel spins. Relaxing this order promised next to no gain, so its structure is the one to which the parallel start relaxed. In the rougher runs, an opposed order at +0.2 meV per Cr has a gap in r²SCAN+U that is 0.16 eV wider than parallel spins'. The list leaves out further states, from −0.1 up.", "The electrons with a U may settle in several states, and this is the lowest that a search found in this cell."]}}